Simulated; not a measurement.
{"formula": "PdTe", "space_group": "P6_3/mmc", "property": "barrier to an atom's migration", "of": {"atom": "Pd", "mechanism": "interstitial", "path": "the easiest"}, "method": {"name": "r²SCAN in a supercell, on paths from nudged elastic bands in the learned potential PET-MAD", "program": "The DFT code, with UPET 0.3.1 and ASE 3.30 for the paths"}, "notes": ["The barrier is the least energy, above the lowest form of one isolated interstitial, at which the hops that were found join into an endless path. The energy to make the interstitial, its binding to other defects, and zero-point motion are left out.", "The supercell has 48 atoms and repeats every 10.1 Å, with the crystal's lattice held. The interstitial is neutral, since the crystal is a metal.", "The potential's own figures, the hops' lengths and the size corrections come from structures that the learned potential PET-MAD relaxed and DFT didn't. The potential was trained on r²SCAN.", "Each energy has its own size correction, for the strain between the defect and its periodic copies, which the potential finds in a cell of 288 atoms.", "The search follows a limited number of forms and hops, and can miss a lower path.", "Fixed settings of the search for hops, unless a run says otherwise: BFGS relaxes the defect's forms to 0.015 eV/Å or for 150 steps, whichever comes first. Each hop is first relaxed halfway along, in up to 5 of the roomiest ways past the atoms in between. Only hops that may bear on a barrier, and a few more, get a band, by one of those ways. Another way gets one only if its middle lies below that band's top, so a lower way can be missed. A band starts with 5 to 9 images between its ends, and has springs of 1 eV/Å² and the improved tangent. FIRE moves it to 0.3 eV/Å or for 25 steps, and then, with its top image climbing and looser limits for the others, to 0.04 eV/Å or for 80 steps. A band that passes a resting place is split there. A top image that hasn't settled is then moved on its own, by BFGS. A hop is given up if its ends relax to other places, if over 0.12 eV/Å is left on its top image, or if an atom jumps over 2.2 Å between images. In a larger cell BFGS relaxes each form and saddle to 0.01 eV/Å or for 110 steps, with a saddle kept from moving along its band. Any band still running 120 minutes into the search is stopped, and so is any relaxation at 180 minutes.", "Fixed settings of DFT's correction of a hop: it takes up to 10 quasi-Newton steps, which start from the potential's force constants and move no atom over 0.2 Å. They end once the next is predicted to change the energy by under 0.02 eV, or 0.06 after the last that is allowed, and that change is added. A saddle whose first forces reach 0.15 eV/Å (rms) is also tested by a step off it, if any step is left.", "The values leave out spin–orbit coupling."], "caution": "The crystal's structure or ground state is in some doubt; see the notes after the results.", "structure": {"cell": {"a": 4.183, "c": 5.739}, "sites": [["Pd", "2a", 0, 0, 0], ["Te", "2c", "1/3", "2/3", 0.25]], "relaxed_in": "r²SCAN", "starting_structure": "a measured one from the Crystallography Open Database"}, "values": {"barrier_eV": 0.35, "path_crosses_the_crystal": "in all three directions", "hops_calculated_in_DFT": [{"between": "two like interstitial sites", "atoms_move_by_Å": [2.8, 2.8], "saddle_above_the_lowest_form_eV": 0.35}, {"between": "two like interstitial sites", "atoms_move_by_Å": [2.8, 2.8], "saddle_above_the_lowest_form_eV": 0.49}], "neighbours_of_the_atom_that_moves_farthest": {"at_the_limiting_saddle": "3 Te at 2.50 to 2.56 Å and 4 Pd at 2.70 to 3.02 Å", "nearest_other_atom_there": "Pd at 3.45 Å", "nearest_Te_there_had_they_not_moved": "2.07 to 2.40 Å"}, "size_correction_in_the_barrier_eV": -0.09, "by_the_learned_potential_alone": {"barrier_eV": 0.46, "energies_along_the_limiting_hop_without_size_correction_eV": [0.0, 0.19, 0.46, 0.55, 0.47, 0.22, 0.0], "limiting_hop_bows_by_Å": 0.4}}, "ground_state": {"method": "r²SCAN", "program": "dft", "energy_above_hull_meV_per_atom": 23, "magnetic_order": "none"}, "notes_on_the_results": {"notes": ["As the potential relaxes it, without DFT, the interstitial is at (0.67, 0.33, 0.25), with 5 Te at 2.62 to 2.88 Å and 6 Pd at 2.86 Å.", "For the interstitial, DFT's energy is that of a structure which the potential relaxed and DFT didn't, since DFT's forces on it were already small.", "On the potential's interstitial and saddle, r²SCAN found forces of 0.07 eV/Å (rms). Relaxing the saddle in r²SCAN moved atoms by up to 0.07 Å. That took 1 step for the saddle.", "Of 5 candidate hops, the potential has a finished band for 4. With no correction for the cell's size, it has the limiting hop's top at 0.55 eV. The lowest hop that this calculation left to the potential is one in which 2 atoms move, but not in step, by 2.80 and 2.80 Å, with its top at 0.72 eV. Those with no finished band include one of 3.72 Å, whose roughly relaxed middle lies at 1.27 eV.", "In the supercell the potential has 0.55 eV for the saddle that limits its own easiest path, and on the same structures, with no atom moved, a second potential, PET-OMat, has 0.51 eV.", "The remaining notes are on the crystal's structure and ground state.", "Learned potentials relaxed some other structures of this formula and put them higher, and DFT didn't calculate them, so one may still be lower."]}, "run_times": {"this_property": ["The learned potential PET-MAD, relaxations and nudged elastic bands for an interstitial's hops, then single points of the smaller cell in PET-OMat (49 atoms, at least 4 paths, minima and saddles relaxed again with 289 atoms): 3.4 min on 16 vCPUs (Intel Xeon).", "The learned potential PET-MAD, finite-difference Hessian to precondition DFT's steps, 3 runs (49 atoms): 37 to 43 s each on 4 vCPUs (AMD EPYC), summing to 2.0 min.", "r²SCAN single point, 5 runs (49 atoms, 54 k-points): 1.8 to 2.8 min each on 16 vCPUs (AMD EPYC), summing to 12 min.", "Together these used 4.2 vCPU-hours."]}}